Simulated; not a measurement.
{"formula": "Sc2O3", "space_group": "C2/m", "property": "vacancy", "of": {"defect": "Sc vacancy", "site": ["Sc", "4i", 0.1358, 0, 0.4867], "charge": 0}, "method": {"name": "r²SCAN supercell, relaxed in a fixed cell", "program": "dft", "known_error": "In 25 pure metals the vacancy's energy was 0.3 eV from the measured one on average and up to 1.1 eV off, and five vacancies other than O's in compounds with a gap were 0.2 to 1.1 eV too low; no alloy or metallic compound was checked, and of magnetic compounds only two oxides, whose O vacancies were 0.3 and 0.9 eV too high."}, "notes": ["Those differ slightly, which adds to the error of any difference between the runs, and can by itself fail a check.", "It is in a supercell of 90 atoms that repeats every 10.2 Å.", "In the compound the chemical potential of Sc is at most its element's, and wherever it is lower, the vacancy costs less by as much.", "Only the neutral defect was calculated, though in a crystal with a gap a charged one may cost less.", "An element's sites are numbered in the order in which the structure lists them.", "The remaining notes are on the crystal's structure and ground state.", "The gap in r²SCAN is typically 20 to 30% too narrow, by our tests."], "caution": "Some of these results are doubtful; see the notes after them.", "structure": {"cell": {"a": 13.244, "b": 3.192, "c": 7.995, "beta": 100.61}, "sites": [["Sc", "4i", 0.1358, 0, 0.4867], ["Sc", "4i", 0.1917, 0, 0.1365], ["Sc", "4i", 0.4689, 0, 0.184], ["O", "2a", 0, 0, 0], ["O", "4i", 0.033, 0, 0.6586], ["O", "4i", 0.2907, 0, 0.3785], ["O", "4i", 0.3263, 0, 0.0349], ["O", "4i", 0.3741, 0, 0.7206]], "relaxed_in": "r²SCAN", "starting_structure": "a calculated one from the Open Quantum Materials Database"}, "values": {"formation_energy_with_its_atom_put_in_its_element_eV": 12.77, "the_same_with_no_atom_moved_eV": 15.07, "element_as": "hcp Sc (space group P6_3/mmc, ferromagnetic in r²SCAN, unlike the real metal; the moments lower that metal by about 40 meV per Sc atom)", "change_of_net_moment_muB": 1.0}, "ground_state": {"method": "r²SCAN", "program": "dft", "energy_above_hull_meV_per_atom": 66, "magnetic_order": "none"}, "notes_on_the_results": {"notes": ["Of the sites that DFT relaxed, the cheapest is Sc1.", "Relaxing moves the nearest atoms: 7 O by between 0.67 Å inwards and 0.44 Å outwards. That counts only the distance from the site, and the whole move is up to 1.53 Å. The distances that shorten by 0.4 Å or more, to under 3.6 Å, are 1 O–Sc from 3.05 to 2.34 Å, 1 O–O from 2.89 to 1.34 Å, 1 O–Sc from 3.82 to 2.55 Å, 1 O–Sc from 4.04 to 3.15 Å, 1 O–O from 3.19 to 2.64 Å, 1 O–O from 3.22 to 2.81 Å and 3 more, which may include new bonds.", "The crystal's gap in r²SCAN is 4.05 eV, and the vacancy leaves 1.0 empty states in it, about 1.1 eV above the valence band. Its filled levels lie up to about 0.1 eV above the valence band.", "Many real oxides, nitrides and halides trap a hole on one or two anions beside a cation's vacancy, and a functional without exact exchange tends to spread it. So such a vacancy's empty levels may lie much deeper in the gap, and nothing here shows that it is a shallow acceptor.", "One Sc lies 6.5 Å away, about as far as the supercell reaches, yet its bond to one O, which is 4.5 Å from the defect, goes from 2.23 to 2.47 Å. So the distortion may be that of the defect and its copies together, and a lone one's may differ. A learned potential (PET-OMat) gave DFT its first guesses. It also pushed the atoms around this vacancy to look for other minima, and the lowest that it reached in that way led DFT to the form that counts. Such a search can miss a still lower one. 12 further starting structures for DFT had a new bond between two of the vacancy's anions. Those gave no clearly lower form. Also relaxed: Sc1 from its first guess, 0.33 eV higher (its largest move is O's 1.06 Å and its shortest new contact is O–O at 1.49 Å); Sc3 from a pushed guess, 0.36 eV higher (its largest move is O's 0.86 Å and its shortest new contact is O–O at 1.34 Å); Sc1 from a starting structure with bonded anions, 0.45 eV higher (its largest move is O's 1.14 Å and its shortest new contact is O–O at 1.48 Å); Sc1 from the undistorted crystal, 0.55 eV higher; Sc1 from a starting structure with bonded anions, 0.62 eV higher; Sc2 from a pushed guess, 0.68 eV higher; Sc3 from a starting structure with bonded anions, 0.80 eV higher; Sc2 from a starting structure with bonded anions, 0.84 eV higher; Sc2 from a starting structure with bonded anions, 0.87 eV higher; Sc3 from its first guess, 0.89 eV higher; Sc3 from a starting structure with bonded anions, 1.01 eV higher; Sc2 from its first guess, 1.01 eV higher; and 4 more.", "The remaining notes are on the crystal's structure and ground state.", "The crystal lies 66 meV per atom above another structure of this formula, a measured one (COD 4501808) in space group Ia-3."]}, "run_times": {"this_property": ["The learned potential PET-OMat, relaxations of a supercell with a vacancy (89 atoms, 3 defect positions): 2.4 min on 16 vCPUs (Intel Xeon).", "r²SCAN relaxation in a fixed cell, 43 runs (8 k-points): from 40 s (90 atoms, 5 steps) to 5.6 min (89 atoms, spin-polarised, 19 steps) on 16 vCPUs, summing to 84 min.", "r²SCAN single point, 48 runs (89 atoms, spin-polarised): from 43 s (8 k-points) to 1.8 min (18 k-points) on 16 vCPUs (AMD EPYC), summing to 51 min.", "r²SCAN single point, 2 runs (15 atoms): 8 s (48 k-points) and 16 s (108 k-points) on 4 vCPUs (AMD EPYC).", "r²SCAN single point (89 atoms, 8 k-points, spin-polarised): 3.5 min on 16 vCPUs (AMD EPYC).", "Together these used 38 vCPU-hours.", "Its runs, timed or not, include those on the perfect crystal, but not any shared ones behind its element's energy."]}}